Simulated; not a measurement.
{"property": "binding of a point defect to a dislocation", "host": "SiC", "host_structure": "zinc-blende", "dislocation": "90° Shockley partial", "burgers_vector": "1/6⟨112⟩, 1.78 Å long", "line": "⟨110⟩", "glide_plane": "{111}", "core": "C core", "form": "glide set, with the double-period reconstruction", "defect": "Cu in place of Si", "series": ["Substitutes for Si, and its vacancy, at the 90° Shockley partial (C core; double period) in 3C-SiC, by defect", "Cu in place of Si at the dislocations of 3C-SiC, by dislocation"], "definition": "The defect's energy in the perfect crystal less that at its best place found at the core, each over the same cell without it, so that a positive value means attraction. The defect is defined by the atoms added and removed, and may take any shape. The main value has the Fermi level at the middle of each method's own gap, and on each side the charge that HSE06 makes stable there, among those found. The cores' own bands keep their filling.", "cell": "A periodic cell of 576 atoms, 12.3 Å long along the line, has two straight dislocations of opposite sign, joined by a ribbon of intrinsic stacking fault. Each lies 15 Å from the nearest other, and the cell was strained to cancel its mean stress, except along the line. The two cores are chemically unlike. One dislocation takes the defect.", "method": "Plane-wave PAW DFT in our DFT code, at 0 K, with no vibrations or spin–orbit coupling. Every run has a cutoff of 330 eV (the middle of its fade, and below the program's default for many elements) and Gaussian smearing of 0.01 eV. r²SCAN relaxed the structures, at its own lattice. The values in HSE06 and a dielectric-dependent r²SCAN hybrid (15.3% exact exchange, which is 1/ε∞ in r²SCAN) are single points on those. Each supercell's energy follows our DFT code's search for lower electronic states, magnetic ones included. The reference is a perfect supercell of 576 atoms with the same length along the line. Forces are under 0.02 eV/Å, at the k-point (¼, ¼, ¼). Charged cells have Kumagai and Oba's correction, with r²SCAN's static permittivity (a mean of 9.8), and the two cells are aligned by the potential at the atoms farthest from the cores. A charge counts only where our own test finds its carriers bound to the defect, and not spread through the cell or along a core. A carrier that only a hybrid's own relaxation would trap is missed.", "search": "At the core the learned potential PET-MAD made 65 relaxations, from unlike sites and from random leaps. At each charge of the main search another learned potential relaxed 45 starts. DFT relaxed 19 structures: the lowest of those and some sites picked for their strain or bonding, and at other charges its own lowest and some with a bond opened. The perfect crystal was searched likewise, with 9 in DFT.", "known_errors": "This kind of calculation missed its small check against measurements. In Si, r²SCAN binds neutral O 44% and neutral B 90% more strongly than measured, and neutral Au 53% more weakly, though measurements average over sites. A weaker check of sites, mostly against images of nitride alloys, passed with 9 of 10: in eight cases in GaN, AlN and diamond (four from one experiment) r²SCAN puts the solute on the observed side of the core, as its size alone would, and in GaN it picks the dislocation that gathers more Al, but not the one that gathers more Mg. Binding energies in other hosts, and the charge levels, are unchecked. In 15 repeats, a cell with 1.8 times the atoms changed r²SCAN's binding by 0.025 eV (3%) on average, and by up to 0.08 eV (20%) for a charged dopant in GaAs. In 5, a longer line changed it by 0.016 eV (1%) on average. In 29 random cases, two searches from different seeds, one twice as wide and neither with exchanges of atoms, gave main values within 0.05 eV in 25. For a vacancy and an interstitial in SiC they differed by 0.6 and 0.7 eV (19 and 66%). In 6 cases the energy at some charge differed by over 0.1 eV, so the other charges and the levels are less sure. On 67 bindings in 14 semiconductors, r²SCAN in VASP differed by 0.024 eV (2%) on average, and at most by 0.18 eV (43%), for Cu in InP. That leaves out five in which VASP ended in another spin state, and those in which it gave no value. In 58 tests of r²SCAN, PBEsol and RPBE on small cells, these settings gave forces within 0.5% of those at 600 eV with the default cores.", "charge": {"at_the_core": 0, "in_the_perfect_crystal": 0}, "binding_energy_eV": {"r²SCAN": 1.62, "HSE06": 1.77, "dielectric-dependent r²SCAN hybrid": 1.71}, "agreement": "All find attraction. They span 0.15 eV, or 9% of their mean size.", "by_charge": {"+3": {"r²SCAN at the core": "leaves holes in a band", "r²SCAN in the perfect crystal": "leaves holes in a band"}, "+2": {"r²SCAN at the core": "not calculated", "r²SCAN in the perfect crystal": "4 C at 1.98–2.00 Å, 1.0 μB, and metastable, as freeing carriers to a band gains 0.16 eV"}, "+1": {"r²SCAN at the core": "3 C at 1.93 Å, 0.0 μB", "r²SCAN in the perfect crystal": "4 C at 1.99–2.01 Å, 2.0 μB", "binding_eV": {"r²SCAN": 1.82, "HSE06": 2.22}}, "0": {"r²SCAN at the core": "3 C at 1.93–1.96 Å, 1.0 μB", "r²SCAN in the perfect crystal": "4 C at 2.00–2.01 Å, 3.0 μB", "binding_eV": {"r²SCAN": 1.62, "HSE06": 1.77}}, "−1": {"r²SCAN at the core": "4 C at 1.93–2.11 Å, 0.0 μB", "r²SCAN in the perfect crystal": "4 C at 2.01 Å, 2.0 μB", "binding_eV": {"r²SCAN": 1.77, "HSE06": 1.83}}, "−2": {"r²SCAN at the core": "4 C at 1.95–2.18 Å, 1.0 μB, but not stable while the clean core is neutral, so the core itself may hold these carriers", "r²SCAN in the perfect crystal": "4 C at 2.02 Å, 1.0 μB"}, "−3": {"r²SCAN at the core": "not calculated", "r²SCAN in the perfect crystal": "4 C at 2.03 Å, 0.0 μB, and metastable, as freeing carriers to a band gains 0.52 eV"}}, "charge_levels": {"about": "Transitions between the charges that count, in eV above the perfect crystal's valence edge, so with no shallow, hydrogen-like ones. HSE06 has only the charges that r²SCAN makes stable in or near its gap, at the core or in the crystal. The core's are given only within the window in which the clean core stays neutral, as judged by the clean array's bands and by opening a bond to trap two carriers.", "r²SCAN": {"crystal's_gap": 1.72, "in_the_perfect_crystal": {"+1/0": 0.08, "0/−1": 1.1, "−1/−2": 1.68}, "window": [0.52, 1.72], "at_the_core": {"0/−1": 0.94}, "binding_eV_with_the_Fermi_level_at_the_window's_ends": [1.62, 1.73]}, "HSE06": {"crystal's_gap": 2.23, "in_the_perfect_crystal": {"+1/0": 0.16, "0/−1": 1.39, "−1/−2": 1.93}, "window": [0.55, 2.23], "at_the_core": {"+1/0": 0.61, "0/−1": 1.33}, "binding_eV_with_the_Fermi_level_at_the_window's_ends": [1.83, 1.52]}}, "by_place": {"about": "r²SCAN's binding at each unlike place that it relaxed, with the charge −1 there and in the perfect crystal.", "columns": ["x from the core's middle (Å)", "y", "the clean site's volume (% over the crystal's)", "nearest atoms", "binding (eV)"], "rows": [[-0.4, 0.5, 5.1, "4 C at 1.93–2.11 Å, with 0 μB, for 2 in the crystal", 1.77], [0.5, 0.6, 4.4, "4 C at 1.92–2.07 Å, with 0 μB, for 2 in the crystal", 1.3], [0.0, -1.8, -0.6, "4 C at 1.95–2.01 Å, with 0 μB, for 2 in the crystal", 1.04], [3.1, 0.6, 6.8, "4 C at 1.98–2.14 Å", 0.83], [-8.8, -6.8, 0.2, "4 C at 1.99–2.03 Å", 0.05, "between the dislocations"], [-1.6, -4.5, -4.6, "4 C at 1.95–1.99 Å", -0.24]]}, "structures_in_r²SCAN": {"about": "Of the main states. Atoms are given in Å from the guest, with z along the line, and at the core y normal to {111}. The crystal's nearest neighbours are 1.89 Å apart. A Löwdin charge depends on its basis, and suits only a comparison of the two places.", "clean_core": {"period_ang": 6.16, "in_6.16_ang_of_line": {"rings_of_3_4_5_or_7_atoms": {"5": 4, "7": 8}, "atoms_without_their_four_usual_neighbours": {"C bonded to 1 C and 3 Si": 4}}, "shortest_and_longest_bonds_ang": {"Si–C": [1.82, 2.01], "C–C": [1.68, 1.69]}, "least_and_greatest_bond_angle_deg": [92, 136]}, "at_the_core": {"ang_from_the_core's_middle": 0.9, "side": "away from the extra half-plane (stretched)", "clean_site's_Voronoi_volume_percent_over_the_crystal's": 5.1, "clean_site's_neighbours": {"C": 4}, "electron's_potential_energy_at_the_clean_site_over_the_far_atoms'_eV": -0.18, "nearest_atoms": "3 C at 1.93–1.96 Å", "ang_off_its_site": 0.24, "host_atoms_that_moved_over_0.3_bonds": 0, "Lowdin_charge_e": 1.01, "moment_added_to_the_cell_muB": 1.0, "guest's_Hirshfeld_moment_muB": 0.06, "atoms": ["Cu 0.00 0.00 0.00", "C 1.28 -0.84 -1.18", "C -1.70 -0.91 -0.21", "C 0.66 1.84 -0.11", "C -0.13 -1.03 2.39", "Si -0.26 2.33 1.44", "Si -2.45 -0.18 1.32", "C 2.70 -0.86 -0.42", "Si -0.26 2.38 -1.65", "Si -2.30 -0.17 -1.79", "C -2.15 1.73 1.39", "Si 0.64 -2.68 -1.52", "Si 0.46 -2.71 1.58", "Si 1.16 -0.09 -2.96", "C -2.12 1.74 -1.72", "Si -1.96 -2.72 -0.15", "C -1.59 -0.93 2.81"]}, "in_the_perfect_crystal": {"nearest_atoms": "4 C at 2.00–2.01 Å", "ang_off_its_site": 0.0, "host_atoms_that_moved_over_0.3_bonds": 0, "Lowdin_charge_e": 1.11, "moment_added_to_the_cell_muB": 3.0, "guest's_Hirshfeld_moment_muB": 0.74, "relaxation_volume_from_the_cell's_pressure_ang3": 3.1, "atoms": ["Cu 0.00 0.00 0.00", "C 0.95 -0.67 1.64", "C 0.95 -0.67 -1.64", "C -1.89 -0.67 0.00", "C 0.00 2.01 0.00", "Si -0.01 0.00 3.09", "Si -0.01 0.00 -3.09", "Si 2.68 0.00 1.54", "Si 1.79 2.52 0.00", "Si 0.89 -2.53 1.54", "Si -1.78 -2.53 0.00", "Si 2.68 0.00 -1.54", "Si 0.89 -2.53 -1.54", "Si -0.90 2.52 1.55", "Si -2.67 0.00 1.55", "Si -0.90 2.52 -1.55", "Si -2.67 0.00 -1.55"]}}, "run_times": ["r²SCAN relaxation of the host alone in the dipole's cell, with a search for lower electronic states, in our DFT code (576 atoms): 19 s on one H100.", "a search of a defect's sites and shapes, with the learned potential PET-MAD, 2 runs (576 atoms): 237 to 323 s each on 16 vCPUs (AMD EPYC).", "r²SCAN relaxation of the defect in the dipole's cell, with a search for lower electronic states, in our DFT code, 19 runs (576 atoms): 31 to 175 s each on one H100.", "relaxations with a learned potential, and not DFT, 12 runs (576 atoms): 5 to 13 s each on one shared H100.", "HSE06 single point of the defect in the dipole's cell, with a search for lower electronic states, in our DFT code, 4 runs (576 atoms): 39 to 40 s each on one H100.", "HSE06 single point of the host alone in the dipole's cell, with a search for lower electronic states, in our DFT code (576 atoms): 29 s on one H100.", "r²SCAN relaxation of carriers that the clean core traps, in the dipole's cell, with a search for lower electronic states, in our DFT code, 2 runs (576 atoms): 24 to 63 s each on one H100.", "dielectric-dependent r²SCAN hybrid single point of the defect in the dipole's cell, with a search for lower electronic states, in our DFT code (576 atoms): 53 s on one H100.", "dielectric-dependent r²SCAN hybrid single point of the host alone in the dipole's cell, with a search for lower electronic states, in our DFT code (576 atoms): 43 s on one H100.", "r²SCAN relaxation of the host alone in the perfect supercell, with a search for lower electronic states, in our DFT code (576 atoms): 245 s on 16 vCPUs (AMD EPYC).", "r²SCAN relaxation of the defect in the perfect supercell, with a search for lower electronic states, in our DFT code, 9 runs (576 atoms): 33 to 216 s each on one H100.", "HSE06 single point of the defect in the perfect supercell, with a search for lower electronic states, in our DFT code, 5 runs (576 atoms): 35 to 96 s each on one H100.", "HSE06 single point of the host alone in the perfect supercell, with a search for lower electronic states, in our DFT code (576 atoms): 29 s on one H200.", "dielectric-dependent r²SCAN hybrid single point of the defect in the perfect supercell, with a search for lower electronic states, in our DFT code (576 atoms): 46 s on one H100.", "dielectric-dependent r²SCAN hybrid single point of the host alone in the perfect supercell, with a search for lower electronic states, in our DFT code (576 atoms): 36 s on one H200."]}